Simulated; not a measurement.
{"formula": "BaPdAuGaSn", "space_group": "P4/nmm", "property": "Mössbauer parameters", "of": {"nucleus": "119Sn"}, "method": {"name": "r²SCAN", "program": "dft", "known_error": "In our tests its isomer shifts missed 27 measured ones by 0.12 mm/s on average, and its splittings were typically a quarter off, and too large for tin(II)."}, "notes": ["The parameters are for atoms at rest. Velocities are for the γ ray of 23.87 keV. The splitting has the sign of eQVzz, for the excited level's tabulated quadrupole moment Q of −132 mb (Stone, IAEA, INDC(NDS)-0833, 2021).", "The isomer shift is against CaSnO₃ or SnO₂, from the density at the nucleus by a straight line that is fitted to the measured shifts of 27 sites. How well it ranks similar crystals hasn't been tested.", "Spin–orbit coupling is left out, which can move the gradients at and beside Au and Sn. In our tests it moved some heavy elements' by next to nothing, and Bi's in Bi₂Se₃ by over half."], "structure": {"origin_choice": 2, "cell": {"a": 4.69, "c": 10.863}, "sites": [["Ba", "2c", 0.25, 0.25, 0.2576], ["Pd", "2a", 0.75, 0.25, 0], ["Au", "2c", 0.25, 0.25, 0.6152], ["Ga", "2b", 0.75, 0.25, 0.5], ["Sn", "2c", 0.25, 0.25, 0.8821]], "relaxed_in": "r²SCAN", "starting_structure": "a calculated one from the Open Quantum Materials Database"}, "values": {"sites": {"Sn": {"isomer_shift_mm_per_s": 1.93, "quadrupole_splitting_mm_per_s": -0.48, "Vzz_1e21_V_per_m2": 5.73, "asymmetry": 0, "Vzz_axis": "along c (towards a neighbouring Au)"}}}, "ground_state": {"method": "r²SCAN", "program": "dft", "energy_above_hull_meV_per_atom": 57, "magnetic_order": "none"}, "notes_on_the_results": {"notes": ["By Löwdin's projections, Sn's valence shell holds 1.42 s and 2.78 p electrons, of which the p orbital along the axis of Vzz holds 0.91 electrons, and the two across it 0.93 each on average. These counts move charge from anions to cations, so they compare only between sites with like neighbours, and to about 0.03 electron. In our tests an imbalance of under 0.2 electron followed the gradient poorly. In a few test crystals an s electron was worth about +3.6 mm/s of shift, and a p electron −0.4."]}, "run_times": {"this_property": ["r²SCAN single point with electric field gradients (10 atoms, 1,620 k-points): 13 s on 16 vCPUs (AMD EPYC).", "r²SCAN single point with electric field gradients (10 atoms, 768 k-points): 47 s on 4 vCPUs (Intel Xeon).", "r²SCAN single point (10 atoms, 384 k-points): 40 s on 4 vCPUs (Intel Xeon).", "Together these used 9.3 vCPU-minutes."]}}